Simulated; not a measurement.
{"formula": "HgP2", "space_group": "P-3m1", "property": "spin–orbit splittings at the band edges", "method": {"name": "r²SCAN with spin–orbit coupling", "program": "dft", "known_error": "In our tests on 11 semiconductors with no atom heavier than tellurium, r²SCAN's split-off energies were typically 5% under the measured ones (in Carrier and Wei, arXiv:cond-mat/0403409), while its gaps are usually too narrow, and its spin splittings have had only one test against measurement (Sakano et al., arXiv:1205.3005)."}, "notes": ["The bands, and so the gap, were made self-consistent with spin–orbit coupling, with no atom moved.", "The crystal has an inversion, which with time reversal keeps every level twofold, so no band's spins are split."], "caution": "Some of these results are doubtful; see the notes after them.", "values": {"r²SCAN_gap_without_the_coupling_eV": 0.29, "r²SCAN_gap_with_the_coupling_eV": 0.19, "valence_top_at": "K", "conduction_bottom_at": "M", "valence_spin_splitting_meV": 0, "valence_spin_splitting_coefficient_α_eV_Å": 0, "conduction_spin_splitting_meV": 0, "conduction_spin_splitting_coefficient_α_eV_Å": 0}, "structure": {"cell": {"a": 3.263, "c": 7.433}, "sites": [["Hg", "1a", 0, 0, 0], ["P", "2d", "1/3", "2/3", 0.4174]], "relaxed_in": "r²SCAN+rVV10", "starting_structure": "a calculated one from the Alexandria database"}, "ground_state": {"method": "r²SCAN+rVV10", "program": "dft", "energy_above_hull_meV_per_atom": 43, "magnetic_order": "none"}, "notes_on_the_results": {"notes": ["In so narrow a gap the coupling may have inverted the bands, which this calculation doesn't check.", "Without the coupling, neither edge is a threefold level that lies clear of the other bands, so no split-off energy is given.", "The remaining notes are on the crystal's structure and ground state.", "Another structure of this formula, one built by analogy with a form of CdP₂, in space group Pna2_1, lies 39 meV per atom below the crystal.", "In r²SCAN+rVV10, a gap as narrow as this crystal's is often half the real one, or less."]}, "run_times": {"this_property": ["r²SCAN single point, 2 runs (3 atoms): 4 s (144 k-points) and 5 s (576 k-points) on 4 vCPUs (AMD EPYC).", "r²SCAN single point with band energies, 2 runs (3 atoms, 450 k-points): 6 s (bands at 42 k-points) and 8 s (bands at 207 k-points) on 4 vCPUs (AMD EPYC).", "r²SCAN+SOC single point with band energies (3 atoms, 243 k-points, with a search for the band edges over many further k-points): 8 s on 4 vCPUs (AMD EPYC).", "Together these used 2.1 vCPU-minutes."]}}